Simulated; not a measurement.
{"formula": "C12H6Li2O4", "space_group": "P2_1/c", "property": "point defect", "of": {"defect": "Cl on O's site", "site": ["O", "4e", 0.0776, 0.0351, 0.6913]}, "method": {"name": "HSE06 supercell at one k-point, with the atoms held where r²SCAN+rVV10 left them after a search in PBEsol, and corrected for its size", "program": "VASP 6.6.1, with our DFT code for the band gap and the permittivities, and pydefect 0.10.1 for the correction"}, "notes": ["Only the nearest neighbours are listed, so longer bonds may be left out.", "The remaining notes are on the crystal's structure and ground state.", "The gap in r²SCAN+rVV10 is typically 20 to 30% too narrow, by our tests."], "caution": "Some of these results are doubtful; see the notes after them.", "structure": {"cell": {"a": 10.192, "b": 5.347, "c": 8.355, "beta": 100.76}, "sites": [["Li", "4e", 0.014, 0.1144, 0.147], ["H", "4e", 0.2732, 0.1774, 0.208], ["H", "4e", 0.2979, 0.6449, 0.4416], ["H", "4e", 0.497, 0.0545, 0.1673], ["C", "4e", 0.1401, 0.611, 0.1127], ["C", "4e", 0.2713, 0.5258, 0.0759], ["C", "4e", 0.3281, 0.2032, 0.6391], ["C", "4e", 0.3415, 0.6792, 0.9892], ["C", "4e", 0.4533, 0.2288, 0.1177], ["C", "4e", 0.4711, 0.6146, 0.9668], ["O", "4e", 0.0776, 0.0351, 0.6913], ["O", "4e", 0.1005, 0.6716, 0.5683]], "relaxed_in": "r²SCAN+rVV10", "starting_structure": "a measured one from the Crystallography Open Database"}, "values": {"host_band_gap_eV": 3.26, "stable_charges": [1, 0], "further_charges_may_be_stable": true, "transition_levels": [{"charges": "+1/0", "above_valence_band_eV": 1.92, "below_conduction_band_eV": 1.35}]}, "ground_state": {"method": "r²SCAN+rVV10", "program": "our DFT code", "energy_above_hull_meV_per_atom": 140, "magnetic_order": "none"}, "notes_on_the_results": {"notes": ["Charges from +1 to −1 were calculated, in a supercell of 96 atoms whose images lie 9.9 Å apart. There, at one mean-value k-point, away from Γ, VASP relaxed ten defect structures with PBEsol, and then, with r²SCAN+rVV10, the best at each charge that the defect held. A relaxation stops, often at its first step in the second functional, once it is predicted to gain under 4 meV more in the first or 8 meV in the second, and that gain is counted. One that runs out of steps may have up to 50 meV left. The size correction (after Kumagai and Oba) uses a static permittivity of 3.3 to 5.7 by axis. Of two sites it is on the one that is lowest at a charge of +1, by 0.13 eV in PBEsol. Its other charges were started only there, and on another site its levels may differ.", "VASP then ran HSE06 on three of the defect's structures and on the perfect cell, with the atoms held. Those are the states that were stable in r²SCAN or might become so, and the hybrid hasn't tested any other charge. The valence-band top is the perfect cell's highest level, moved by r²SCAN's step from its k-point to the true top, and the gap of 3.3 eV is HSE06's by our DFT code.", "As the Fermi level rises through the gap, the defect's charge goes from +1 to 0. (+1/0) lies 1.92 eV above the valence-band top and 1.35 eV below the conduction-band bottom. No negative state was found to be stable in the gap (though the crossing (0/−1) lies only 0.28 eV inside the conduction band).", "Counting from the valence-band top, the study from r²SCAN+rVV10's energies, in the same gap, has (+1/0) at 1.77 eV.", "At a charge of +1, it has 1 C at 1.78 Å, where O had 1 C at 1.27 Å, and lies 0.4 Å off the site. At a charge of 0, with one unpaired electron and 52% of the atoms' spin on two C and one O, it has 1 C at 1.82 Å, where O had 1 C at 1.27 Å, and lies 0.4 Å off the site.", "At a charge of −1, HSE06 leaves a force of 0.8 eV/Å, net of any in the perfect cell, on an atom of a localised state that misses being stable by 0.28 eV, so that state might gain up to some tenths of an eV by relaxing.", "At a charge of −1 the extra electrons spread widely from each of the search's usual starting structures that settled in PBEsol, whose conduction band lies too low. A DX centre isn't ruled out.", "HSE06 often makes so wide a gap too narrow, by a few tenths of an eV or, in the widest, by over 2 eV, so levels may lie further from one edge or both than is given, and one just inside the true gap may be missed.", "The remaining notes are on the crystal's structure and ground state.", "Its volume ends 5% smaller than in the measured structure from which it began."], "on_the_method": {"known_error": "Twenty donors' levels were 0.13 eV from measured ones on average, but the eight deeper than 0.1 eV were 0.3 off and the worst 1.2."}}, "run_times": {"this_property": ["Our DFT code, r²SCAN single point, 2 runs (48 atoms): 7 s (24 k-points) and 11 s (96 k-points) on 16 vCPUs (AMD EPYC).", "Our DFT code, r²SCAN single point with band energies, 3 runs (48 atoms, 24 k-points): from 14 s (bands at 48 k-points) to 15 s (bands at 74 k-points) on 16 vCPUs (AMD EPYC), summing to 43 s.", "Our DFT code, HSE06 single point with band energies (48 atoms, 30 k-points, bands at 3 k-points): 6.1 min on 16 vCPUs (Intel Xeon).", "Our DFT code, r²SCAN single point with band energies (48 atoms, 50 k-points, bands at 4 k-points): 14 s on 16 vCPUs (Intel Xeon).", "Our DFT code, r²SCAN DFPT Γ-point phonons, permittivity and Born charges with their ground state (48 atoms, 36 k-points, further k-points of its own for the field's response): 3.9 min on 16 vCPUs (Intel Xeon).", "pydefect, finite-size charge corrections, 12 runs: 2 to 4 s each on 4 vCPUs, summing to 37 s.", "Its runs, timed or not, include those on the perfect crystal, and the semilocal search for the defect's structures."]}}